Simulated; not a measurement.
{"material": "amorphous In₄₄Zn₃₉Sn₁₇ oxide", "family": "amorphous oxide semiconductors", "design": {"base": "In", "second": "Zn", "second_percent": 39, "third": "Sn", "third_percent": 17, "fourth": null, "fourth_percent": 0}, "nominal_atomic_percent": {"In": 18.41, "O": 58.16, "Sn": 7.11, "Zn": 16.32}, "method": "One cell of this glass, which learned potentials quenched from the melt and DFT then relaxed. One cell's values scatter about the glass's. Springs kept the hot anions from pairing. So fast a quench leaves more disorder than a real glass has, and the composition may really crystallise or unmix. VASP then calculated the cells in r²SCAN+rVV10 at one k-point, without spin. A cell counts as relaxed if no force is over 0.15 eV/Å. A learned potential proposes how the ions follow a strain or a field, and directions in which it slides are pinned. That can leave one cell's modulus a fifth too high. The moduli are Voigt's averages, an upper bound. Neighbours are counted within 1.32 times the cation's usual distance to its three nearest anions, and their means are over the cations. The mean bond length averages each kind of bond's median. The formation energy is from the elements' crystals and molecules, whose runs had their own cutoff and k-meshes, with no correction. The electrons' responses are plain r²SCAN's. ε∞ is from our DFT code, by perturbation theory on a 3×3×3 mesh, with the cells as VASP had relaxed them. The ions' part of κ is VASP's, with Born charges from a finite field at one k-point. The spectrum is VASP's, of independent electrons on a 3×3×3 mesh, with the empty bands raised by HSE06's shift. Tauc's line is fitted where α is 30,000 to 200,000 per cm, and no gap is given where it ends well below the cells' lowest transitions. The index is at 633 nm, from our DFT code's ε∞, with that spectrum's dispersion.", "check_against_measurements": {"summary": "Against measurements on dense films and bulk glasses of oxides and oxynitrides, this method's mean error, and its root-mean-square error in a change, were: density 1% low and 5% (45 cases); Young's modulus 18% low and 21% (29 cases); index 1% high and 3% (34 cases); dielectric constant κ 3% low and 37% (76 cases); Tauc gap 13% low and 23% (31 cases, and 1 with no value). Over amorphous materials of all sorts, they were 1% high and 2% for 50 bond lengths, and 1% high and 13% for 53 coordination numbers. No formation energy or thermal conductivity was compared. Those cases had ε∞ from VASP's finite field at one k-point, so the index and κ with our DFT code's ε∞ haven't been compared with measurements.", "properties": {"density": {"bar": "met", "least_change_taken_as_resolved": "12%"}, "Young's modulus": {"bar": "missed, with an error in a change of 21% (23% among films), against a bar of 11% and 64% for predicting no change", "least_change_taken_as_resolved": "26%"}, "refractive index": {"bar": "missed, with an error in a change of 4.1% among films, against a bar of 3.5% and 19% for predicting no change", "least_change_taken_as_resolved": "7%"}, "dielectric constant κ": {"bar": "missed, with an error in a change of 37% (45% among films), against a bar of 15% and 90% for predicting no change", "least_change_taken_as_resolved": "57%"}, "mean bond length": {"bar": "missed, with an error in a change of 2.7% among films, against a bar of 2% and 22% for predicting no change", "least_change_taken_as_resolved": "4%"}, "mean coordination number": {"bar": "missed, with an error in a change of 13% (15% among films), against a bar of 10% and 69% for predicting no change", "least_change_taken_as_resolved": "17%"}}}, "atoms_in_the_cell": {"In": 18, "O": 57, "Sn": 7, "Zn": 16}, "density_g_per_cm3": 6.424, "youngs_modulus_gpa": 107.868, "mean_coordination": 5.122, "mean_bond_length_angstrom": 2.083, "formation_energy_ev_per_atom": -1.721, "static_dielectric_constant": 15.397, "refractive_index": 2.159, "bulk_modulus_gpa": 91.917, "shear_modulus_gpa": 41.348, "electronic_dielectric_constant": 4.38, "hse06_gap_between_levels_at_gamma_ev": 2.269, "failures": [], "structure_from_the_learned_potential": {"cubic_cell_side_angstrom": 10.823, "positions_angstrom": {"In": [[8.972, 9.972, 8.412], [9.169, 4.217, 2.792], [5.602, 3.389, 0.685], [3.289, 5.987, 1.472], [6.42, 9.782, 5.744], [10.301, 9.757, 5.494], [10.364, 4.707, 5.932], [6.522, 8.735, 10.398], [1.443, 9.12, 2.444], [3.993, 0.116, 1.13], [2.566, 4.525, 7.087], [4.376, 1.587, 5.373], [8.541, 8.42, 2.577], [1.059, 7.659, 7.906], [7.905, 6.683, 8.02], [3.072, 0.013, 8.014], [0.889, 0.46, 10.791], [4.566, 4.769, 4.015]], "O": [[5.315, 1.626, 1.762], [0.829, 7.163, 9.927], [9.784, 5.231, 1.011], [7.609, 7.588, 0.952], [4.57, 8.62, 5.411], [4.11, 3.033, 6.933], [10.44, 8.09, 1.727], [3.407, 9.835, 3.005], [10.658, 9.233, 7.413], [8.389, 10.697, 6.519], [5.937, 0.481, 4.382], [5.679, 3.098, 4.594], [8.227, 1.014, 1.879], [4.271, 0.785, 9.69], [7.206, 10.591, 9.509], [8.694, 8.103, 9.361], [6.065, 7.422, 8.893], [5.8, 5.695, 5.554], [4.267, 3.948, 9.992], [1.554, 4.757, 1.161], [6.41, 5.323, 0.125], [1.397, 4.074, 9.009], [3.926, 4.075, 2.123], [0.941, 6.158, 6.579], [6.83, 8.447, 3.88], [2.73, 8.837, 8.277], [2.726, 2.432, 3.953], [9.933, 10.331, 10.302], [2.28, 9.72, 0.414], [9.191, 9.948, 3.764], [3.082, 5.605, 5.173], [6.999, 2.303, 7.378], [4.93, 6.555, 2.786], [10.627, 0.941, 5.019], [8.136, 6.179, 3.249], [0.491, 0.138, 2.054], [7.124, 3.746, 2.24], [5.155, 0.156, 7.136], [9.114, 5.235, 9.191], [8.518, 2.356, 4.166], [1.06, 3.278, 6.397], [2.689, 0.404, 5.958], [1.171, 8.713, 4.671], [10.757, 5.274, 3.941], [1.577, 1.24, 8.92], [3.767, 6.04, 7.854], [6.623, 4.842, 8.196], [9.54, 2.21, 9.568], [8.655, 5.842, 6.199], [5.384, 9.392, 1.133], [3.958, 6.91, 10.639], [1.976, 7.066, 2.665], [7.464, 8.128, 6.494], [6.893, 2.432, 10.053], [9.413, 3.212, 7.094], [2.423, 1.822, 0.749], [10.776, 2.758, 2.545]], "Sn": [[9.86, 0.997, 3.116], [1.984, 3.097, 2.237], [6.746, 1.918, 3.167], [5.959, 1.161, 8.696], [7.355, 6.782, 4.994], [5.057, 5.728, 9.372], [8.175, 3.479, 8.724]], "Zn": [[0.249, 2.615, 8.232], [8.617, 1.747, 6.059], [5.01, 8.592, 2.973], [6.583, 6.089, 1.943], [5.863, 3.894, 6.619], [2.735, 2.803, 9.79], [2.71, 8.22, 10.122], [1.452, 1.815, 5.252], [0.348, 5.124, 10.267], [1.514, 6.654, 4.617], [0.273, 6.198, 2.117], [8.467, 1.074, 10.785], [4.303, 6.961, 6.255], [2.969, 9.565, 4.947], [10.203, 8.335, 10.63], [8.333, 5.968, 0.018]]}}, "structure_relaxed_by_dft": {"cubic_cell_side_angstrom": 10.787, "positions_angstrom": {"In": [[8.935, 9.905, 8.409], [9.126, 4.22, 2.761], [5.593, 3.399, 0.695], [3.287, 5.98, 1.438], [6.41, 9.738, 5.728], [10.234, 9.707, 5.499], [10.333, 4.654, 5.89], [6.351, 8.704, 10.365], [1.421, 9.09, 2.439], [3.928, 0.15, 1.168], [2.56, 4.508, 7.085], [4.357, 1.585, 5.374], [8.483, 8.448, 2.531], [1.033, 7.645, 7.89], [7.913, 6.62, 7.938], [3.045, 10.777, 7.995], [0.837, 0.482, 10.757], [4.542, 4.772, 4.006]], "O": [[5.293, 1.627, 1.756], [0.884, 7.123, 9.916], [9.737, 5.216, 0.985], [7.578, 7.637, 0.889], [4.555, 8.594, 5.37], [4.117, 3.008, 6.954], [10.394, 8.063, 1.739], [3.355, 9.844, 3.023], [10.695, 9.3, 7.428], [8.35, 10.645, 6.525], [5.912, 0.477, 4.378], [5.658, 3.102, 4.594], [8.174, 0.974, 1.899], [4.222, 0.836, 9.661], [7.145, 10.515, 9.477], [8.791, 7.984, 9.25], [6.081, 7.411, 8.808], [5.768, 5.699, 5.54], [4.254, 3.966, 9.98], [1.551, 4.756, 1.14], [6.431, 5.323, 0.105], [1.428, 4.03, 8.973], [3.914, 4.07, 2.118], [0.895, 6.136, 6.574], [6.793, 8.434, 3.855], [2.754, 8.77, 8.233], [2.722, 2.413, 3.932], [9.862, 10.269, 10.304], [2.244, 9.703, 0.408], [9.146, 9.918, 3.764], [3.058, 5.582, 5.175], [6.991, 2.279, 7.363], [4.915, 6.544, 2.774], [10.568, 0.931, 5.024], [8.12, 6.186, 3.187], [0.476, 0.144, 2.056], [7.096, 3.729, 2.238], [5.135, 0.124, 7.12], [9.133, 5.19, 9.132], [8.485, 2.361, 4.164], [1.081, 3.27, 6.351], [2.671, 0.407, 5.955], [1.133, 8.672, 4.664], [10.734, 5.244, 3.906], [1.548, 1.203, 8.884], [3.755, 6.024, 7.844], [6.624, 4.814, 8.169], [9.529, 2.174, 9.59], [8.583, 5.722, 6.114], [5.309, 9.388, 1.162], [4.043, 6.94, 10.615], [1.992, 7.054, 2.65], [7.538, 8.097, 6.426], [6.871, 2.413, 10.035], [9.41, 3.165, 7.094], [2.398, 1.819, 0.753], [10.727, 2.752, 2.517]], "Sn": [[9.816, 0.999, 3.12], [1.967, 3.105, 2.229], [6.713, 1.91, 3.171], [5.926, 1.156, 8.668], [7.328, 6.751, 4.934], [5.072, 5.714, 9.322], [8.173, 3.441, 8.717]], "Zn": [[0.268, 2.58, 8.192], [8.603, 1.725, 6.047], [4.943, 8.575, 3.015], [6.56, 6.129, 1.895], [5.874, 3.878, 6.581], [2.773, 2.744, 9.74], [2.715, 8.195, 10.101], [1.436, 1.792, 5.222], [0.346, 5.087, 10.202], [1.493, 6.631, 4.607], [0.279, 6.186, 2.084], [8.403, 1.041, 10.772], [4.27, 6.959, 6.252], [2.925, 9.531, 4.959], [10.195, 8.282, 10.604], [8.343, 6.024, 10.752]]}}, "run_times": ["r²SCAN response to a field in our DFT code, 4 runs (98 atoms): 27 to 37 s each on one H100."]}